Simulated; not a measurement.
{"formula": "CeScS3", "space_group": "Pnma", "property": "effective masses", "method": {"name": "r²SCAN without spin–orbit coupling or phonons, as the bare bands' conductivity masses, averaged over each edge's carriers at 300 K", "program": "The DFT code and BoltzTraP2 26.3.1"}, "notes": ["A carrier's mass is the harmonic mean over directions.", "The distance to the next band is the least at one k-point, among the states within 0.1 eV of the edge.", "The moments are held in their order, which a real crystal may have lost at 300 K. Another order, even of nearly the same energy, can halve or double a heavy mass.", "Values are capped at 50 mₑ. A heavier mass is only rough, and the interpolation's noise can make it far too light.", "Coordinates of k are in the reciprocal axes of the conventional cell.", "The remaining notes are on the crystal's structure and ground state.", "r²SCAN leaves the 4f electron of trivalent Ce at the Fermi level, which can make an insulator a metal. A partly filled 4f shell has several states in r²SCAN, and a calculation can end in one that is up to 0.1 eV per atom above the lowest.", "r²SCAN can choose the wrong magnetic order, or give one to a crystal that really has none."], "caution": "Some of these results are doubtful; see the notes after them.", "values": {"electron_mass_mₑ": 18, "electron_masses_by_direction_mₑ": {"along a": 15, "along c": 20, "along b": 20}, "electron_density_of_states_mass_mₑ": 16, "effective_density_of_conduction_states_at_300_K_per_cm3": 1.5e+21, "conduction_bottom_at": "Γ", "distance_to_the_next_conduction_band_of_its_spin_eV": 0.0, "hole_mass_mₑ": "over 50", "hole_masses_by_direction_mₑ": {"along b": "over 50", "along a": "over 50", "along c": "over 50"}, "hole_density_of_states_mass_mₑ": 30, "effective_density_of_valence_states_at_300_K_per_cm3": 4.2e+21, "valence_top_at": "near k = (0.27, 0, 0.17)", "distance_to_the_next_valence_band_of_its_spin_eV": 0.0}, "structure": {"cell": {"a": 7.184, "b": 9.58, "c": 6.533}, "sites": [["Ce", "4c", 0.0964, 0.25, 0.4659], ["Sc", "4a", 0, 0, 0], ["S", "4c", 0.4636, 0.25, 0.6245], ["S", "8d", 0.188, 0.5605, 0.6796]], "relaxed_in": "r²SCAN", "starting_structure": "a calculated one from the Materials Project"}, "ground_state": {"method": "r²SCAN", "program": "dft", "energy_above_hull_meV_per_atom": 0, "magnetic_order": "antiferromagnetic", "kind_of_order_is_decided_in_this_method": false}, "notes_on_the_results": {"notes": ["Holes, whose edge lies at a point near k = (0.27, 0, 0.17): 100 mₑ along b, 140 along a and 200 along c, with a harmonic mean of 140. Their density-of-states mass, with all bands and valleys, is 30.3 mₑ. At the edge's own wavevector, the next band of its spin lies 0.04 eV lower. Among the states within 0.1 eV of the edge, that vertical distance falls to zero.", "HSE06 puts the valence top at Γ, so the holes' masses may differ from these.", "The gap of these bands, 0.92 eV, is well under HSE06's, 2.82, so their edges may be other states than the real ones, or have other shapes.", "The conduction band may be cerium's 4f, which r²SCAN misplaces.", "The remaining notes are on the crystal's structure and ground state.", "The magnetic order is undecided, since the lowest states are too close to rank with confidence.", "The gap depends on the order: in r²SCAN and on the same k-points, another state, with a net moment of 0.5 μB per formula unit, has a gap that is 0.12 eV narrower.", "Beside the open 4f shell of trivalent Ce, the gap in r²SCAN usually opens at the 4f levels, and one of this size was typically a third of HSE06's in our tests."], "on_the_method": {"known_error": "We have no test on magnets or on bands as narrow as its electrons' and holes', whose masses depend strongly on the functional, and whose real carriers often hop as small polarons."}}, "run_times": {"this_property": ["r²SCAN single point with band energies, 6 runs (20 atoms, 96 k-points, spin-polarised): from 2.0 min (bands at 21 k-points) to 5.2 min (bands at 320 k-points) on 16 vCPUs (AMD EPYC), summing to 21 min.", "BoltzTraP2, band interpolation and Boltzmann transport (20 atoms, 24 bands, 158 irreducible k-points): 6 s on 4 vCPUs (AMD EPYC).", "Together these used 5.6 vCPU-hours."]}}